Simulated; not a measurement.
{"formula": "Zr3Co2Ru", "space_group": "P4/mmm", "property": "magnetocrystalline anisotropy and orbital moments", "method": {"name": "r²SCAN with spin–orbit coupling, in the projected form, by second variation, summed by tetrahedra", "program": "dft", "known_error": "On 20 ferromagnetic metals in our tests, given their measured structures and orders, it had the measured easy direction for 16 and the anisotropy constant within a factor of two for 10, but another order can reverse its sign. r²SCAN has no unique form for spins that can tilt. On 60 random magnets with small cells, in the DFT code but with smearing, older PAW data and coarser k-meshes, the spin–orbit part in its multicollinear form, which we trust less, differed from the projected form's by a median of 21%, and had the other sign for 6. In the projected form, second variation came within 10% of self-consistent runs for 56 of the 58 of those that had both."}, "notes": ["The anisotropy is for 0 K, and includes the dipolar energy. We haven't tested the orbital moments against measurements.", "An element's sites are numbered as they come in the structure.", "The remaining notes are on the crystal's structure and ground state.", "r²SCAN puts the magnetic metals Cr, Fe and Co too low in energy beside many of their compounds, so one that has been made can seem unstable, most of all where that element is among its competing phases.", "r²SCAN can give a metal moments that are too large, or that the real one lacks, and can choose the wrong order."], "caution": "Some of these results are doubtful; see the notes after them.", "structure": {"cell": {"a": 3.223, "c": 9.71}, "sites": [["Zr", "1a", 0, 0, 0], ["Zr", "2g", 0, 0, 0.3303], ["Co", "2h", 0.5, 0.5, 0.1663], ["Ru", "1d", 0.5, 0.5, 0.5]], "relaxed_in": "r²SCAN", "starting_structure": "a calculated one from the Alexandria database"}, "values": {"anisotropy_constant_MJ_per_m3": -0.025, "anisotropy_energy_meV_per_magnetic_atom": -0.0078, "easy_plane_at_right_angles_to": "c", "direction_is_clear_of_the_k_point_error": true, "field_that_turns_it_out_of_the_plane_T": 0.27, "spin_magnetisation_T": 0.24, "orbital_moments_μB": {"spins along c": {"Zr1": -0.011, "Zr2": -0.003, "Co": 0.054, "Ru": 0.003}, "spins along a": {"Zr1": -0.011, "Zr2": -0.006, "Co": 0.054, "Ru": -0.001}}}, "ground_state": {"method": "r²SCAN", "program": "dft", "energy_above_hull_meV_per_atom": 6, "magnetic_order": "ferromagnetic"}, "notes_on_the_results": {"notes": ["Spin–orbit coupling is added to the collinear state by second variation. In r²SCAN the spin moments within atomic spheres are Zr1 −0.20, Zr2 −0.10, Co 1.52 μB.", "The spins lie in the plane at right angles to c. Along c they cost 0.0078 meV per magnetic atom more, so K = −0.0249 MJ/m³, to within about 0.0063 from the k-points and how they are summed.", "In meV per magnetic atom, the energy along a less that along c is made of −0.0020 from spin–orbit coupling in second variation with smearing, +0.0000 from removing the smearing and −0.0058 from the dipolar fields between the atoms (without a sample's shape). Half the change in each element's spin–orbit energy is Zr +0.0194, Co −0.0185, Ru −0.0031. That splits what two elements cause together equally between them, and would add up to the first part if second order were exact.", "Orbital moments are means over a site's atoms, projected on orthogonalised (Löwdin) atomic orbitals, in second variation, and positive where parallel to the atom's spin.", "As a magnet it has no easy axis, and so no magnetic hardness.", "The elements' parts nearly cancel, so second variation may be far off a self-consistent result.", "The dipolar part is summed over the spin density of the run without spin–orbit coupling. It leaves out each atom's field on itself, taking an atom to be all the points that lie nearest to it. With touching spheres as the atoms, it would be −0.0056 meV per magnetic atom, in place of −0.0058.", "In its projected form, r²SCAN sees the spin density only along the direction that is being tested, so a tilt of the spins away from that direction has no exchange field.", "The finest k-mesh has 3,456 points. The directions' energies are summed on it by tetrahedra, which have no smearing but converge more slowly with the k-mesh. The density, the spin and orbital moments and the elements' shares have a Gaussian smearing of 0.1 eV. The PAW data and the cutoff, of 561 eV, are the defaults of the DFT code."]}, "run_times": {"this_property": ["r²SCAN single point (6 atoms, 432 k-points, spin-polarised): 13 s on 4 vCPUs (Intel Xeon).", "NumPy and SciPy, dipolar sum over the spin density: 3 s on 4 vCPUs (Intel Xeon).", "r²SCAN single point with force-theorem magnetic anisotropy, continued from the converged state (6 atoms, 432 k-points, 3,456-point k-mesh for the non-self-consistent bands, spin-polarised): 1.7 min on 4 vCPUs (Intel Xeon).", "Together these used 8.0 vCPU-minutes."]}}